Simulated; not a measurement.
{"material": "amorphous SiO₂/largely crystalline HfO₂ with an oxide layer of Al, at 3.6×10¹⁴ cations/cm²", "family": "thinner and thicker dipole layers between amorphous silica and largely crystalline hafnia", "design": {"dopant": "Al", "codopant": null, "share": 50, "cations": 4}, "added_cations_1e14_per_cm2": {"Al": 3.63}, "method": "Learned potentials made this structure. NEP89 quenched the two films, and PET-MAD relaxed them, and then, with every mass set to 25 u, melted the middle of the stack at 5000 K, held it at 3200 K for 4.5 ps, cooled it to 1400 K in 9 ps and then to 100 K, and relaxed it. r²SCAN at 500 eV (PAW, Γ point, dipole correction) then relaxed it for up to 12 steps, towards 0.12 eV/Å. Atoms tagged 0 stayed where the potentials put them, and those tagged 2 moved as one body. The undoped stacks' and crystalline oxides' values were calculated beforehand in the DFT code, with the same PAW files. A threshold shift is the vacuum step of a blank, which is the same stack with a layer of HfO₂, less this stack's. The blank's layer has as many cations as this one. What HSE06 adds to the blank is taken from a blank with eight. No cell was tested for whether bonds still join the silica to the hafnia.", "check_against_measurements": "At this dose the method failed its check. With La, Al and Y, mean shifts from the blank were 0.165 V off, where predicting no shift gives 0.166, though the three came out in the measured order. From the stack with no layer, which wasn't the check's zero, they were 0.05 V off. The measured values were interpolated or scaled from other doses, and the other elements and quantities are unchecked at this one. Measured with Al alone, in other stacks: +40 mV for each 10¹⁴/cm² (Suarez-Segovia et al., IEEE Electron Device Letters), and +0.12 V for 0.56 nm of its oxide (Zheng et al., IEEE Transactions on Electron Devices, 2022).", "limits": "There is no silicon channel, gate metal or fixed charge, and the layer was put at the interface by hand. The potentials have no explicit long-range electrostatics. PET-MAD's energies favour large dipoles more than r²SCAN's do, so it probably exaggerates differences between layers. The slab's free faces can set its gap. The melt's height is fixed by an assumed volume for each oxide, which the added thickness mostly repeats.", "note": "This is one small glass. Its step scatters from glass to glass by 0.6 to 1.2 V, depending on the layer, so only the mean of many is a prediction. A state's shares are as the DFT code divides it among the atoms, and another division would give other shares.", "zero_of_the_shifts": "The blank only adds HfO₂ to HfO₂, which should shift nothing, yet its vacuum step lies 0.21 ± 0.05 V from that of the stack with no layer, for an unknown cause. So the zero of these shifts is unsure by about that much, and those from the blank were mostly more negative than the measured ones.", "threshold_shift_of_all_cells_V": {"mean": 0.254, "standard_error": 0.081, "cells": 128, "mean_from_the_stack_with_no_layer": 0.468}, "r2SCAN": {"vacuum_step_hafnia_less_silica_eV": 0.048, "slab_gap_eV": 3.82, "highest_filled_state_shares": {"O": 0.95, "Si": 0.0, "Hf": 0.05, "Al": 0.0}, "lowest_empty_state_shares": {"O": 0.6, "Si": 0.08, "Hf": 0.28, "Al": 0.04}, "threshold_shift_V": -1.835, "largest_force_left_eV_per_angstrom": 0.118, "dopants": {"Al": {"effective_coordination_number": 4.02, "oxygen_bond_angstrom": 1.777, "share_of_its_oxygens_on_Si": 0.5, "share_of_its_oxygens_on_Hf": 0.79}}, "Si_O_Si_bridges": 38, "oxygens_on_one_Si": 21, "O_O_bonds": 0}, "structure_from_the_learned_potentials": {"cell_angstrom": [10.5, 10.5, 27.0], "elements": "O O O O O Si Si O Si Si Si Si O O O O O O Si O O O Si O Si Si O Si Si O O O O O O Si O O O O Si O O O O Si Si Si O O O Si Si Si O O O O O O O Si O O O Si O O Si Si O O Hf O O O Hf Hf O O O O Hf O O Hf O O Hf O Hf O O O Hf O O O O O Hf Hf O O O O O O O Hf O O O O O O O Hf Hf Hf Hf O O O O O Hf O O Hf Hf O O Hf Hf O O Hf Hf O Hf Hf O O Al Al O O O Al O O Al O", "tags": "0001110111010010110000111011001110100011000101001010110000100111100011111221121121211121112222111222211222222112111211222111222222121121121112211111111111", "positions_angstrom": [[0.65, 7.372, 8.474], [7.923, 1.244, 8.702], [8.606, 9.774, 5.689], [10.368, 5.586, 13.358], [3.102, 9.779, 10.265], [7.752, 6.918, 9.826], [7.054, 9.508, 6.132], [6.646, 7.666, 10.703], [8.144, 2.83, 9.079], [5.906, 7.163, 12.069], [3.577, 5.791, 7.064], [3.789, 8.36, 16.059], [9.646, 9.429, 7.997], [1.666, 3.479, 5.137], [9.023, 7.812, 9.922], [0.365, 2.667, 7.236], [7.911, 4.003, 12.558], [9.217, 1.923, 16.475], [6.63, 6.561, 6.867], [2.725, 1.775, 6.759], [2.504, 6.864, 6.465], [7.392, 6.573, 8.312], [3.548, 3.174, 11.36], [0.999, 0.878, 11.122], [7.881, 0.733, 13.403], [6.426, 0.661, 8.44], [5.656, 0.638, 9.873], [6.997, 4.489, 11.303], [10.016, 9.482, 6.429], [9.395, 3.806, 5.365], [6.933, 3.483, 10.008], [8.204, 5.54, 10.658], [5.017, 7.253, 16.255], [0.58, 0.2, 6.246], [6.87, 0.808, 12.164], [1.262, 1.297, 7.249], [8.175, 3.65, 7.678], [7.003, 2.709, 5.438], [10.252, 8.631, 14.003], [2.648, 7.173, 10.494], [0.353, 3.848, 6.089], [1.536, 0.612, 8.677], [5.041, 6.431, 7.156], [4.362, 0.381, 12.277], [3.737, 4.37, 6.319], [3.167, 8.476, 11.26], [5.783, 1.675, 5.748], [3.136, 2.977, 5.754], [7.707, 2.023, 14.384], [4.432, 2.27, 5.021], [3.314, 1.899, 14.621], [7.929, 3.869, 6.091], [2.475, 5.63, 10.042], [2.253, 0.668, 10.1], [6.676, 9.743, 7.705], [6.801, 7.912, 5.962], [5.627, 1.62, 7.382], [6.175, 0.134, 5.306], [4.534, 7.988, 11.967], [0.434, 5.36, 6.706], [0.163, 8.031, 6.012], [10.271, 8.511, 9.22], [0.436, 9.055, 10.57], [9.281, 0.595, 12.506], [5.81, 4.03, 14.527], [0.928, 6.899, 6.918], [2.892, 5.455, 8.496], [7.207, 5.324, 5.98], [5.492, 1.144, 11.413], [0.267, 2.191, 16.893], [0.974, 5.178, 10.458], [2.354, 8.986, 12.6], [0.428, 9.67, 12.517], [1.576, 0.093, 19.967], [10.321, 8.199, 21.977], [6.814, 6.78, 18.321], [6.818, 8.289, 15.347], [3.324, 1.51, 20.45], [6.606, 4.534, 17.236], [0.159, 1.302, 18.364], [6.825, 0.14, 21.921], [1.405, 1.151, 16.329], [10.322, 6.758, 20.453], [9.409, 2.845, 10.134], [2.62, 3.198, 12.631], [4.525, 3.13, 15.626], [5.072, 7.873, 20.163], [6.582, 9.659, 16.842], [1.637, 10.469, 17.892], [5.13, 2.735, 11.629], [5.073, 9.346, 21.552], [8.584, 5.345, 19.967], [3.323, 0.141, 21.923], [8.57, 7.871, 20.165], [3.335, 0.037, 13.864], [3.373, 1.236, 18.329], [3.557, 4.652, 10.74], [6.819, 8.199, 21.979], [5.072, 2.624, 20.16], [6.824, 5.389, 21.922], [5.073, 4.096, 21.55], [1.504, 5.344, 17.834], [4.542, 9.318, 14.929], [10.326, 5.39, 21.927], [3.323, 5.391, 21.925], [3.324, 8.201, 21.977], [8.584, 0.093, 19.967], [1.575, 5.343, 19.968], [10.325, 0.139, 21.925], [8.275, 5.721, 17.484], [0.673, 3.206, 15.079], [8.573, 2.622, 20.164], [3.196, 6.503, 18.327], [8.418, 7.324, 16.1], [0.638, 3.634, 17.57], [1.572, 7.871, 20.166], [8.665, 4.648, 15.434], [5.062, 0.264, 17.923], [3.321, 6.761, 20.452], [6.82, 6.76, 20.453], [1.573, 9.346, 21.552], [10.24, 6.29, 18.245], [3.684, 4.409, 16.899], [0.443, 9.029, 17.238], [5.078, 0.097, 19.966], [10.325, 2.949, 21.974], [8.573, 9.345, 21.552], [6.821, 2.95, 21.976], [1.576, 2.622, 20.163], [1.575, 4.095, 21.552], [0.282, 7.856, 15.737], [3.325, 2.949, 21.976], [3.598, 9.328, 17.374], [5.062, 5.711, 17.803], [6.822, 1.512, 20.451], [0.758, 5.892, 15.941], [3.126, 2.025, 10.247], [8.576, 4.095, 21.551], [7.511, 1.006, 16.429], [6.815, 1.293, 18.311], [10.032, 4.736, 11.705], [10.324, 1.508, 20.45], [5.074, 5.346, 19.966], [5.511, 1.536, 16.233], [7.521, 3.819, 14.338], [1.52, 2.426, 13.764], [7.678, 10.083, 14.549], [6.589, 7.491, 13.49], [5.855, 5.524, 11.787], [10.065, 1.802, 11.393], [0.07, 3.001, 12.519], [1.374, 0.613, 13.636], [10.375, 4.747, 14.913], [2.333, 8.043, 15.473]]}, "structure_after_r2SCAN": {"cell_angstrom": [10.5, 10.5, 27.0], "elements": "O O O O O Si Si O Si Si Si Si O O O O O O Si O O O Si O Si Si O Si Si O O O O O O Si O O O O Si O O O O Si Si Si O O O Si Si Si O O O O O O O Si O O O Si O O Si Si O O Hf O O O Hf Hf O O O O Hf O O Hf O O Hf O Hf O O O Hf O O O O O Hf Hf O O O O O O O Hf O O O O O O O Hf Hf Hf Hf O O O O O Hf O O Hf Hf O O Hf Hf O O Hf Hf O Hf Hf O O Al Al O O O Al O O Al O", "tags": "0001110111010010110000111011001110100011000101001010110000100111100011111221121121211121112222111222211222222112111211222111222222121121121112211111111111", "positions_angstrom": [[0.65, 7.372, 8.474], [7.923, 1.244, 8.702], [8.606, 9.774, 5.689], [10.486, 5.492, 13.321], [3.138, 9.703, 10.218], [7.776, 6.911, 9.82], [7.054, 9.508, 6.132], [6.646, 7.63, 10.68], [8.17, 2.82, 9.077], [5.95, 7.11, 12.059], [3.577, 5.791, 7.064], [3.972, 8.256, 15.965], [9.646, 9.429, 7.997], [1.666, 3.479, 5.137], [9.011, 7.848, 9.911], [0.365, 2.667, 7.236], [8.012, 3.982, 12.524], [9.46, 1.716, 16.301], [6.63, 6.561, 6.867], [2.725, 1.775, 6.759], [2.504, 6.864, 6.465], [7.392, 6.573, 8.312], [3.607, 3.112, 11.297], [1.087, 0.839, 11.118], [7.952, 0.639, 13.321], [6.426, 0.661, 8.44], [5.659, 0.588, 9.859], [7.082, 4.486, 11.294], [10.016, 9.482, 6.429], [9.395, 3.806, 5.365], [6.975, 3.468, 10.018], [8.263, 5.534, 10.629], [5.21, 7.144, 16.108], [0.58, 0.2, 6.246], [6.898, 0.714, 12.124], [1.262, 1.297, 7.249], [8.175, 3.65, 7.678], [7.003, 2.709, 5.438], [10.355, 8.539, 14.0], [2.677, 7.107, 10.51], [0.353, 3.848, 6.089], [1.536, 0.612, 8.677], [5.041, 6.431, 7.156], [4.381, 0.246, 12.255], [3.737, 4.37, 6.319], [3.216, 8.418, 11.245], [5.783, 1.675, 5.748], [3.136, 2.977, 5.754], [7.845, 1.938, 14.292], [4.432, 2.27, 5.021], [3.444, 1.814, 14.44], [7.929, 3.869, 6.091], [2.529, 5.568, 10.052], [2.307, 0.609, 10.078], [6.676, 9.743, 7.705], [6.801, 7.912, 5.962], [5.627, 1.62, 7.382], [6.175, 0.134, 5.306], [4.567, 7.911, 11.978], [0.434, 5.36, 6.706], [0.163, 8.031, 6.012], [10.278, 8.513, 9.216], [0.477, 9.037, 10.544], [9.326, 0.505, 12.4], [5.961, 3.938, 14.492], [0.928, 6.899, 6.918], [2.892, 5.455, 8.496], [7.207, 5.324, 5.98], [5.498, 1.046, 11.418], [0.511, 2.061, 16.698], [1.043, 5.081, 10.44], [2.39, 8.912, 12.566], [0.468, 9.6, 12.517], [1.812, 0.006, 19.789], [10.556, 8.111, 21.799], [7.03, 6.682, 18.138], [7.029, 8.158, 15.309], [3.559, 1.423, 20.272], [6.842, 4.377, 17.17], [0.413, 1.201, 18.188], [7.061, 0.053, 21.743], [1.659, 0.985, 16.169], [10.557, 6.671, 20.275], [9.456, 2.798, 10.096], [2.625, 3.182, 12.522], [4.664, 2.972, 15.514], [5.308, 7.786, 19.985], [6.823, 9.532, 16.766], [1.86, 10.328, 17.75], [5.152, 2.633, 11.638], [5.309, 9.259, 21.374], [8.82, 5.257, 19.789], [3.558, 0.054, 21.745], [8.805, 7.783, 19.987], [3.374, -0.116, 13.869], [3.597, 1.146, 18.146], [3.658, 4.589, 10.673], [7.055, 8.112, 21.802], [5.308, 2.537, 19.982], [7.06, 5.302, 21.744], [5.309, 4.009, 21.372], [1.773, 5.192, 17.674], [4.72, 9.285, 14.895], [10.561, 5.302, 21.749], [3.559, 5.304, 21.747], [3.559, 8.113, 21.799], [8.82, 0.006, 19.789], [1.811, 5.256, 19.79], [10.561, 0.051, 21.747], [8.505, 5.564, 17.422], [0.816, 3.052, 15.007], [8.809, 2.534, 19.987], [3.44, 6.406, 18.151], [8.663, 7.194, 15.992], [0.846, 3.511, 17.407], [1.808, 7.784, 19.988], [8.864, 4.514, 15.388], [5.263, 0.146, 17.768], [3.557, 6.674, 20.274], [7.056, 6.673, 20.275], [1.809, 9.259, 21.374], [10.493, 6.199, 18.051], [3.869, 4.263, 16.8], [0.608, 8.913, 17.161], [5.313, 0.01, 19.788], [10.561, 2.862, 21.796], [8.809, 9.258, 21.374], [7.057, 2.863, 21.798], [1.812, 2.534, 19.985], [1.811, 4.008, 21.374], [0.399, 7.705, 15.708], [3.561, 2.862, 21.798], [3.807, 9.172, 17.322], [5.289, 5.58, 17.655], [7.058, 1.424, 20.273], [1.059, 5.764, 15.785], [3.197, 1.958, 10.187], [8.812, 4.008, 21.373], [7.718, 0.886, 16.312], [7.016, 1.22, 18.144], [10.094, 4.653, 11.691], [10.56, 1.421, 20.272], [5.31, 5.259, 19.788], [5.686, 1.393, 16.074], [7.67, 3.73, 14.307], [1.646, 2.308, 13.67], [7.794, 9.971, 14.44], [6.703, 7.421, 13.438], [5.913, 5.472, 11.784], [10.13, 1.732, 11.336], [0.101, 2.916, 12.488], [1.423, 0.525, 13.589], [10.568, 4.628, 14.859], [2.501, 8.043, 15.352]]}, "run_times": ["melt and quench of 2 cells with the learned potential PET-MAD, 64 runs (154 atoms): 1,910 to 7,190 s each on 4 vCPUs (AMD EPYC, Intel Xeon).", "r²SCAN relaxation, 128 runs (154 atoms): 103 to 840 s each on 16 vCPUs (AMD EPYC, Intel Xeon).", "HSE06 single point, 4 runs (154 atoms): 361 to 595 s each on 16 vCPUs (AMD EPYC)."]}